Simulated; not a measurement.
{"formula": "RbCeNbO5", "space_group": "C2/c", "property": "refractive index and optical absorption", "method": {"name": "r²SCAN by independent particles, moved to HSE06's gap, without excitons, local fields, phonons or spin–orbit coupling", "program": "dft", "known_error": "In our tests on 54 crystals with direct gaps over 1.2 eV, it missed the refractive index measured below the gap by 3% on average, while Abbe numbers were about a quarter too high, and absorption near the edge was often only half the measured."}, "notes": ["r²SCAN misplaces the f levels of Ce, so the transitions from or to them are unreliable.", "The onsets share the error of HSE06's gap. In our three tests on gaps that end in an empty f level, HSE06 without spin–orbit coupling lay 0 to 1.1 eV above the measured optical gap.", "Coordinates of k are in the reciprocal axes of the conventional cell.", "The remaining notes are on the crystal's structure and ground state.", "The gap in r²SCAN is typically 20 to 30% too narrow, by our tests."], "caution": "Some of these results are doubtful; see the notes after them.", "structure": {"cell": {"a": 7.721, "b": 10.362, "c": 8.085, "beta": 114.25}, "sites": [["Rb", "4e", 0, 0.3302, 0.25], ["Ce", "4a", 0, 0, 0], ["Nb", "4e", 0, 0.6886, 0.25], ["O", "4e", 0, 0.0593, 0.25], ["O", "8f", 0.0902, 0.2078, 0.6147], ["O", "8f", 0.1895, 0.4188, 0.9023]], "relaxed_in": "r²SCAN", "starting_structure": "a calculated one from the Alexandria database"}, "values": {"refractive_index_at_long_wavelengths": 1.87, "electronic_permittivity": 3.51, "refractive_index_at_589_nm": 1.92, "refractive_index_at_589_nm_by_polarisation": {"nearly perpendicular to the bc plane": 1.84, "along b": 1.9, "at 5° from c": 2.01}, "birefringence_at_long_wavelengths": 0.156, "birefringence_at_589_nm": 0.174, "abbe_number": 28, "onset_of_direct_absorption_at_1_per_μm_eV": 4.53, "onset_above_band_gap_eV": 0.58, "onset_of_direct_absorption_at_10_per_μm_eV": 4.74, "direct_absorption_at_589_nm_per_μm": 0, "efficiency_of_an_ideal_solar_cell_0.5_μm_thick_by_direct_absorption_percent": 0.0}, "ground_state": {"method": "r²SCAN", "program": "dft", "energy_above_hull_meV_per_atom": 91, "magnetic_order": "none"}, "notes_on_the_results": {"notes": ["Every transition is moved up by 1.67 eV, which makes the least direct gap 3.97 eV, as in HSE06. The band gap in HSE06 is 3.94 eV, and without phonons nothing is absorbed between the two.", "The transition across r²SCAN's least direct gap, at the zone-boundary point k = (0, 1, 0), is forbidden or nearly so: its Kane energy 2|p|²/m is under 0.01 eV. No transition at that point up to 3.0 eV higher has a mean Kane energy of 1 eV.", "Direct absorption that is under 1 per μm, but can still matter in a thick piece, begins at the least direct gap of 3.97 eV.", "Some polarisation reaches 1 per μm at 4.44 eV, and at 4.59 eV all of them do, a spread of 0.15 eV. The first polarisation lies at 6° from c and the last nearly perpendicular to the bc plane, 88° apart.", "Up to 11 eV, the mean ε₂, smoothed by 0.1 eV, has peaks of 2.8 at 5.1 eV, 2.4 at 5.7 eV, 5.0 at 7.7 eV and 4.2 at 9.7 eV.", "Spin–orbit coupling, which is left out, narrows the least direct gap by 0.12 eV, and may move the onsets by as much."]}, "run_times": {"this_property": ["HSE06 single point with band energies (16 atoms, 45 k-points, bands at 6 k-points): 3.0 min on 16 vCPUs (Intel Xeon).", "r²SCAN single point with independent-particle optics (16 atoms, 63 k-points, 157 bands, k·p interpolation between the k-points): 86 s on 4 vCPUs (Intel Xeon).", "r²SCAN single point with independent-particle optics (16 atoms, 63 k-points, 1 k-point for the optics, 60 empty bands): 42 s on 4 vCPUs (Intel Xeon).", "Together these used 57 vCPU-minutes."]}}